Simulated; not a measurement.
{"formula": "SiO2", "space_group": "P3_221", "property": "point defect", "of": {"defect": "Al on Si's site"}, "method": {"name": "HSE06 supercell at one k-point, with the atoms relaxed from where r²SCAN left them after a search in PBEsol, and corrected for its size, with r²SCAN's changes of energy in a larger supercell of 162 atoms", "program": "VASP 6.6.1, with our DFT code for the band gap and the permittivities, and pydefect 0.10.1 for the correction", "known_error": "Only two deep acceptors' levels were checked, which were 0.06 and 0.13 eV deeper than measured; it binds localised holes less deeply than our study in r²SCAN, by up to 2 eV in the widest gaps; those tests had no larger supercell and no relaxation in the hybrid."}, "notes": ["Charges from +3 to −1 were calculated, in a supercell of 72 atoms whose images lie 9.8 Å apart. There, at one mean-value k-point, away from Γ, VASP relaxed 23 defect structures with PBEsol, and then, with r²SCAN, the best at each charge that the defect held. A relaxation stops, often at its first step in the second functional, once it is predicted to gain under 4 meV more in the first or 8 meV in the second, and that gain is counted. One that runs out of steps may have up to 50 meV left. The size correction (after Kumagai and Oba) uses a static permittivity of 4.4 to 4.6 by axis.", "Only the nearest neighbours are listed, so longer bonds may be left out.", "The remaining notes are on the crystal's structure and ground state.", "The gap in r²SCAN is typically 20 to 30% too narrow, by our tests."], "caution": "Some of these results are doubtful; see the notes after them.", "structure": {"cell": {"a": 4.923, "c": 5.418}, "sites": [["Si", "3a", 0.4693, 0, "2/3"], ["O", "6c", 0.1448, 0.7315, 0.5483]], "relaxed_in": "r²SCAN", "starting_structure": "a measured one from the Crystallography Open Database"}, "values": {"host_band_gap_eV": 7.81, "stable_charges": [0, -1], "further_charges_may_be_stable": true, "transition_levels": [{"charges": "0/-1", "above_valence_band_eV": 1.36, "below_conduction_band_eV": 6.45}], "capture_of_a_carrier": {"charge_before": 0, "captures": "electron", "zero_phonon_line_eV": 6.45, "relaxation_energy_eV": 1.31, "mean_phonon_energy_meV": 93, "huang_rhys_factor": 14.2, "classical_barrier_to_nonradiative_capture_eV": 5.01, "emission_peak_if_radiative_eV": 5.13, "emission_width_at_300_K_eV": 0.84}}, "ground_state": {"method": "r²SCAN", "program": "our DFT code", "energy_above_hull_meV_per_atom": 0, "magnetic_order": "none"}, "notes_on_the_results": {"notes": ["VASP then relaxed the perfect cell and six of the defect's structures in HSE06, on the same lattice. The perfect cell's atoms moved by up to 0.02 Å, which gained 0.05 eV, and the defect's structures were given the same moves beforehand. The valence-band top is the perfect cell's highest level, moved by r²SCAN's step from its k-point to the true top. The gap of 7.81 eV is HSE06's by our DFT code on r²SCAN's structure, plus the 0.03 eV by which relaxing widened it at the cell's k-point.", "With r²SCAN, VASP also relaxed the states that are stable or nearly so in a larger supercell, of 162 atoms whose images lie 13.8 Å apart, and corrected them likewise. That changed their energies by −0.03 eV at 0 and −0.01 eV at −1. HSE06 wasn't run in that cell, and its energies at those charges are given the same changes.", "As the Fermi level rises through the gap, the defect's charge goes from 0 to −1. (0/−1) lies 1.36 eV above the valence-band top and 6.45 eV below the conduction-band bottom. No positive state was found to be stable in the gap (but no starting structure put a second hole into the first one's distortion).", "Counting from the valence-band top, the study from r²SCAN's energies, in HSE06's gap of 7.78 eV on r²SCAN's structure, has (0/−1) at 2.55 eV. That study's energy at a charge of 0 isn't plain r²SCAN's, whose self-interaction tends to spread a carrier. The trapped hole's energy is taken from its orbital, as calculated in the same structure without that carrier.", "At a charge of −1, it has 4 O at 1.73 Å, where Si had 4 O at 1.61 Å. At a charge of 0, with one unpaired electron and 68% of the atoms' spin on one O, it has 4 O at 1.69 to 1.85 Å, where Si had 4 O at 1.61 Å.", "In HSE06 some of the charge is in a band at a charge of +3, so that state is left out.", "The defect's own relaxation in HSE06 gained 0.24 eV at +2, 0.02 eV at +1, 0.02 eV at 0 and 0.01 eV at −1. With self-interaction taken out, the study in r²SCAN traps a hole 2.55 eV from the valence-band top, at a charge of 0. Methods can differ by half an eV or more on such a carrier, even on one structure.", "At a charge of 0 the defect can capture an electron from the conduction-band bottom, which frees 6.45 eV. The atoms then move, by 1.7 amu^½ Å in mass-weighted distance, and give 1.31 eV to phonons, so the emission peaks at 5.13 eV. Of that relaxation, 0.37 eV is the correction for the cell's size, mostly for the ions' polarisation beyond it. The motion and its forces are only those within the cell. By the forces that set off that motion, the phonons' mean energy is 93 meV, and so the Huang–Rhys factor is 14. That makes the band 0.82 eV wide at half its height in the cold, and 0.84 eV at 300 K. The two states' parabolas cross 5.0 eV up, which is the classical barrier to capture without light. Any error in HSE06's gap passes into these energies. Stiff modes rule the phonons' mean energy, so the Huang–Rhys factor is a lower bound. In our one test, HSE06 put the emission of C in GaN 0.6 eV too low.", "HSE06 often makes so wide a gap too narrow, by a few tenths of an eV or, in the widest, by over 2 eV, so levels may lie further from one edge or both than is given, and one just inside the true gap may be missed."]}, "run_times": {"this_property": ["Our DFT code, r²SCAN single point (9 atoms, 5×5×5 k-mesh): 3 s on 4 vCPUs (AMD EPYC).", "Our DFT code, HSE06 single point with band energies (9 atoms, 4×4×4 k-mesh, bands at 3 k-points): 11 s on 16 vCPUs (AMD EPYC).", "Our DFT code, r²SCAN single point with band energies (9 atoms, 180 k-points, bands at 4 k-points): 4 s on 4 vCPUs (AMD EPYC).", "Our DFT code, r²SCAN DFPT Γ-point phonons, permittivity and Born charges with their ground state (9 atoms, 5×5×5 k-mesh, 5×5×5 k-mesh for the density and further k-points of its own for the field's response): 11 s on 16 vCPUs (AMD EPYC).", "pydefect, finite-size charge corrections, 39 runs: 1 to 3 s each on 4 vCPUs, summing to 85 s.", "Its runs, timed or not, include those on the perfect crystal, and the semilocal search for the defect's structures."]}}